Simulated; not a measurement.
{"formula": "BaAg2AuIn", "space_group": "Imm2", "property": "optical response and colour of a metal", "method": {"name": "r²SCAN", "program": "dft", "known_error": "In our tests on 21 metals, its reflectance near 633 nm missed the measured one by 4 percentage points in the median, but by 19 to 28 in copper, TiN and AuAl₂, and in an earlier test by 38 in VN."}, "notes": ["The spectrum is that of independent particles, without local fields or spin–orbit coupling. The free electrons' damping isn't calculated, but taken as 0.1 eV. The transitions between bands are smeared by 0.1 eV, and their lifetimes, which would smooth peaks and dips, are left out.", "A reflectance is a flat surface's at normal incidence, and the colour is that of its mirror reflection in daylight. They and ε are means over polarisations. The film is free-standing and has that mean ε, and the sunlight is AM1.5G. The sphere is far smaller than the wavelength, and a value for a range is a mean over photon energy.", "r²SCAN puts the filled d bands of Ag and Au too high, so any transitions from them begin too low, in a true metal by some tenths of an eV.", "The lowest plasmon is taken as the first energy at which ε₁ rises through zero with an ε₂ under 2, or under 5 if that zero is sharp."], "values": {"unscreened_plasma_energy_of_free_electrons_eV": 4.91, "least_unscreened_plasma_energy_over_polarisations_eV": 4.11, "polarisation_of_plasmon_and_onset": "along b", "lowest_plasmon_eV": null, "interband_onset_eV": null, "reflectance_percent": {"450 nm": 57, "550 nm": 63, "633 nm": 72, "650 nm": 73}, "permittivity_at_633_nm": {"ε1": -12, "ε2": 10}, "interband_ε2": {"0.5 eV": 69, "0.75 eV": 41, "1 eV": 38, "1.25 eV": 29, "1.5 eV": 21, "2 eV": 9.3, "3 eV": 4.8, "5 eV": 4.5}, "plasmonic_quality_−ε1/ε2_at_633_nm": 1.2, "colour_CIELAB": {"L*": 84, "a*": 3, "b*": 7, "C*": 8}, "sunlight_absorbed_by_an_opaque_piece_percent": 31, "daylight_through_a_10_nm_film_percent": 40, "width_of_hyperbolic_range_eV": 0.0, "absorption_of_a_small_sphere_in_water_um2_per_um3": {"400 to 700 nm": 33, "700 to 1350 nm": 4.3}, "mean_interband_ε2_from_800_to_2500_nm": 37}, "structure": {"cell": {"a": 4.463, "b": 4.587, "c": 12.429}, "sites": [["Ba", "2a", 0, 0, 0], ["Ag", "2a", 0, 0, 0.3813], ["Ag", "2b", 0, 0.5, 0.7438], ["Au", "2a", 0, 0, 0.6054], ["In", "2b", 0, 0.5, 0.2463]], "relaxed_in": "r²SCAN", "starting_structure": "a calculated one from the Alexandria database"}, "ground_state": {"method": "r²SCAN", "program": "dft", "energy_above_hull_meV_per_atom": 37, "magnetic_order": "none"}, "notes_on_the_results": {"notes": ["The free electrons' plasma energy is 4.91 eV (5.2 along a, 5.3 along b and 4.1 along c). The plasmon is given for light polarised along b, where the crystal conducts best. That polarisation's ε₁ first rises through zero at 4.51 eV, but with an ε₂ of 3.8 that is too damped to count as a plasmon. With such a loss a zero counts only if its width is under a fifth of its energy, and this one's width is 1.87 eV. That polarisation has no plasmon up to 21 eV. By axis, the lowest plasmons are: 7.61 eV (a zero at 4.43 eV is too damped) along a, none under 8 eV (a zero at 4.51 eV is too damped) along b and 7.25 eV (a zero at 3.66 eV is too damped) along c.", "Up to 8 eV, the mean ε₂ of the transitions between bands has a local peak of 70 at 0.5 eV. For light polarised along b, the ε₂ of the transitions between bands is already over 1 at 0.3 eV, the lowest energy that is looked at, so no onset is given.", "At 633 nm, depending on the polarisation, it reflects 71% along a, 70% along b and 75% along c, a contrast of 4 points by the unrounded values.", "The absorption of a small sphere of it in water has no strong, clear peak between 0.5 and 5 eV, but rises to 89 μm² per μm³ by 5 eV. The sphere's plasmon needs ε₁ near −3.5 and a small ε₂.", "From 3.66 eV to 4.27 eV, ε₁ is negative for one polarisation and positive for another, and that is the widest of several such stretches. But to count as hyperbolic it has to be larger in size than ε₂ in both, and no such range is 0.05 eV wide. Within that stretch it comes nearest at 3.88 eV, where ε is −1.8 + 3.3i along a, −0.21 + 4.9i along b and 0.88 + 5.6i along c."]}, "run_times": {"this_property": ["r²SCAN single point with independent-particle optics (5 atoms, 480 k-points, 240-point k-mesh for the optics, 83 bands, k·p interpolation between the k-points): 75 s on 4 vCPUs (AMD EPYC)."]}}